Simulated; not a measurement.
{"series": "Exchange of SiCl3 in Si(SiCl3)Cl3 with a co-reactant, in the gas", "what_changes": "the co-reactant", "about": "These values are gathered from the members' own records, and the series may have further members that aren't given here. A pair of members is compared in the methods that have both. The methods disagree on it if two put it in opposite orders, each by more than any stated margin, and it's otherwise too close to tell if one is within that margin. Signs are counted likewise. A percentage is null where the mean size is within the margin. Agreement between methods doesn't show that they're right.", "quantities": [{"quantity": "the reaction's enthalpy at 298 K, in kJ/mol", "methods_and_checks": ["Single points, in Gaussian bases, on PBE0-D3(BJ) structures, with shared vibrational and spin–orbit terms. CCSD(T) is in a triple-zeta basis, with MP2's correction to quadruple zeta. A member may never have been made. The check that follows covers only the members that are marked as within it. On 30 measured exchange enthalpies (nearly all the mean, per ligand, of replacing all of a centre's halides, methyls or hydrides with HF or water), ωB97M-V is off by a mean of 5 kJ/mol (11%), and passes the marks that were set beforehand."], "members": [{"member": "HF, which leaves F on the centre and gives H–SiCl3", "ωB97M-V": -144.7, "PBE0-D3(BJ)": -120.0, "r²SCAN-D4": -141.0, "ωB97M(2)": -143.9, "CCSD(T)": -143.5}, {"member": "NH3, which leaves NH2 on the centre and gives H–SiCl3", "ωB97M-V": -78.9, "PBE0-D3(BJ)": -59.9, "r²SCAN-D4": -70.2, "ωB97M(2)": -78.1, "CCSD(T)": -76.3}, {"member": "H2O, which leaves OH on the centre and gives H–SiCl3", "ωB97M-V": -113.7, "PBE0-D3(BJ)": -91.8, "r²SCAN-D4": -108.3, "ωB97M(2)": -113.3, "CCSD(T)": -112.1}], "agreement": {"margin": 4.0, "all methods": {"on_each_member's_sign": {"agree": 3, "disagree": 0}, "on_each_pair's_order": {"agree": 3, "disagree": 0}}, "PBE0-D3(BJ) against ωB97M-V": {"on_each_member's_sign": {"agree": 3, "disagree": 0}, "on_each_pair's_order": {"agree": 3, "disagree": 0}, "mean_difference": 21.9, "mean_absolute_difference_as_percent_of_the_mean_size": 19.4, "mean_absolute_difference_in_changes_between_members_as_percent_of_their_mean_size": 8.7}, "r²SCAN-D4 against ωB97M-V": {"on_each_member's_sign": {"agree": 3, "disagree": 0}, "on_each_pair's_order": {"agree": 3, "disagree": 0}, "mean_difference": 5.93, "mean_absolute_difference_as_percent_of_the_mean_size": 5.3, "mean_absolute_difference_in_changes_between_members_as_percent_of_their_mean_size": 7.6}, "ωB97M(2) against ωB97M-V": {"on_each_member's_sign": {"agree": 3, "disagree": 0}, "on_each_pair's_order": {"agree": 3, "disagree": 0}, "mean_difference": 0.667, "mean_absolute_difference_as_percent_of_the_mean_size": 0.6, "mean_absolute_difference_in_changes_between_members_as_percent_of_their_mean_size": 0.6}, "CCSD(T) against ωB97M-V": {"on_each_member's_sign": {"agree": 3, "disagree": 0}, "on_each_pair's_order": {"agree": 3, "disagree": 0}, "mean_difference": 1.8, "mean_absolute_difference_as_percent_of_the_mean_size": 1.6, "mean_absolute_difference_in_changes_between_members_as_percent_of_their_mean_size": 2.1}}}, {"quantity": "the saddle point's enthalpy over the separate reactants at 298 K, in kJ/mol", "methods_and_checks": ["Single points, in Gaussian bases, on PBE0-D3(BJ) structures, with shared vibrational and spin–orbit terms. CCSD(T) is in a triple-zeta basis, with MP2's correction to quadruple zeta. A member may never have been made. The check that follows covers only the members that are marked as within it. A check on 9 measured activation energies (of β-hydride elimination from alkyls of B, Al and Ga, and of the decay of SiH4, Si2H6 and GeH4) missed its marks, as only 5 gave a saddle in PBE0. With ωB97M-V added for such saddles, 9 of the same cases give one, and ωB97M-V is off by a mean of 10 kJ/mol (6.3%), and most on Si2H6, whose saddle lies under its products. Its changes between like molecules are 83% off, and too few are clear for a verdict. Any complex of the two reactants isn't calculated here. Where a Lewis acid meets a base such as NH3 or H2O, the barrier from their complex can be higher by 100 kJ/mol or more."], "members": [{"member": "HF, which leaves F on the centre and gives H–SiCl3", "ωB97M-V": 170.5, "PBE0-D3(BJ)": 167.2, "r²SCAN-D4": 152.1, "ωB97M(2)": 179.9, "CCSD(T)": 186.9}, {"member": "NH3, which leaves NH2 on the centre and gives H–SiCl3", "ωB97M-V": 123.6, "PBE0-D3(BJ)": 120.5, "r²SCAN-D4": 125.1, "ωB97M(2)": 131.8, "CCSD(T)": 138.3}, {"member": "H2O, which leaves OH on the centre and gives H–SiCl3", "ωB97M-V": 143.6, "PBE0-D3(BJ)": 141.6, "r²SCAN-D4": 136.2, "ωB97M(2)": 154.0, "CCSD(T)": 159.6}], "agreement": {"margin": 4.0, "all methods": {"on_each_member's_sign": {"agree": 3, "disagree": 0}, "on_each_pair's_order": {"agree": 3, "disagree": 0}}, "PBE0-D3(BJ) against ωB97M-V": {"on_each_member's_sign": {"agree": 3, "disagree": 0}, "on_each_pair's_order": {"agree": 3, "disagree": 0}, "mean_difference": -2.8, "mean_absolute_difference_as_percent_of_the_mean_size": 1.9, "mean_absolute_difference_in_changes_between_members_as_percent_of_their_mean_size": 2.8}, "r²SCAN-D4 against ωB97M-V": {"on_each_member's_sign": {"agree": 3, "disagree": 0}, "on_each_pair's_order": {"agree": 3, "disagree": 0}, "mean_difference": -8.1, "mean_absolute_difference_as_percent_of_the_mean_size": 6.2, "mean_absolute_difference_in_changes_between_members_as_percent_of_their_mean_size": 42.4}, "ωB97M(2) against ωB97M-V": {"on_each_member's_sign": {"agree": 3, "disagree": 0}, "on_each_pair's_order": {"agree": 3, "disagree": 0}, "mean_difference": 9.33, "mean_absolute_difference_as_percent_of_the_mean_size": 6.4, "mean_absolute_difference_in_changes_between_members_as_percent_of_their_mean_size": 4.7}, "CCSD(T) against ωB97M-V": {"on_each_member's_sign": {"agree": 3, "disagree": 0}, "on_each_pair's_order": {"agree": 3, "disagree": 0}, "mean_difference": 15.7, "mean_absolute_difference_as_percent_of_the_mean_size": 10.8, "mean_absolute_difference_in_changes_between_members_as_percent_of_their_mean_size": 3.6}}}]}